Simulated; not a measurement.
{"formula": "Ga2AlVO6", "space_group": "C2/c", "property": "surface energy and band edges", "of": {"face": "(0 0 1)", "termination": "O, with 2 O at 0.20 Å beneath it as cut"}, "method": {"name": "r²SCAN+U (U = 1 eV on V) on a slab, with HSE06 for the band edges that are marked so", "program": "dft", "known_error": "Magnets with a gap are untested, and on ten faces of other crystals ionisation energies were on average 0.8 eV too low in r²SCAN and 0.4 eV off in HSE06, and up to 1.7 and 1.1 too low. No slab in those tests had a U."}, "notes": ["The cut parts groups that share a corner in the crystal, and leaves the bridging O on only one of them. Such a face may bond again in a way that wasn't found, and lie much lower.", "The slab was started in the crystal's magnetic order, and no other was tried at the face.", "The band edges are the crystal's own, and leave out the face's states in the gap.", "The moments are sizes, for each element's outermost atoms, however deep those lie. Each is within a sphere whose radius is about 0.4 of its atom's shortest bond, so a change in that bond at the face changes the value by that alone.", "The cut breaks 4.9 Al–O (1.89 Å), 4.9 Ga–O (1.86 Å) and 4.9 V–O (2.08 Å) bonds per nm², for the two new faces together.", "In the slab's middle, the orbitals that have a U started from the crystal's own filling. Near its faces they went on from a thinner slab's, which had started from that too. The free atoms were slightly shaken. The outer ions' other fillings weren't searched, and one may lie lower.", "The slab is bare and stoichiometric. A learned potential (PET-OMat) chose its cut and starting positions, from which r²SCAN+U relaxed it, with its middle held. A reconstruction may have been missed.", "The remaining notes are on the crystal's structure and ground state.", "In our tests on oxides, the gap in r²SCAN with a U missed measured ones by 0.5 eV on average, and was about as often too wide as too narrow.", "r²SCAN+U can choose the wrong magnetic order, or give one to a crystal that really has none."], "caution": "Some of these results are doubtful; see the notes after them.", "values": {"surface_energy_J_per_m2": 1.61, "ionisation_energy_eV": 5.98, "electron_affinity_eV": 4.16, "ionisation_energy_hse06_eV": 6.82, "electron_affinity_hse06_eV": 3.47, "gap_at_face_eV": 1.25, "filled_surface_states_above_valence_top_eV": 0.57, "tensile_surface_stress_averaged_over_directions_N_per_m": 0.7, "outer_atoms_move_out_from_slab_middle_A": {"O": -0.02}, "moment_within_spheres_of_topmost_atoms_μB": {"V": 1.38}, "their_moment_within_spheres_in_the_crystal_μB": {"V": 1.49}}, "structure": {"cell": {"a": 9.393, "b": 8.611, "c": 5.131, "beta": 97.61}, "sites": [["Ga", "8f", 0.1886, 0.0963, 0.2981], ["Al", "4e", 0, 0.7685, 0.25], ["V", "4e", 0, 0.4091, 0.25], ["O", "8f", 0.1057, 0.2517, 0.089], ["O", "8f", 0.1121, 0.4044, 0.6277], ["O", "8f", 0.129, 0.0879, 0.6292]], "relaxed_in": "r²SCAN+U (U = 1 eV on V)", "starting_structure": "a calculated one from the Alexandria database", "slab": {"atoms": 80, "thickness_A": 20.3, "surface_cell": {"a": 6.37, "b": 6.37, "gamma": 95.0}}}, "ground_state": {"method": "r²SCAN+U", "program": "dft", "energy_above_hull_meV_per_atom": 0, "magnetic_order": "antiferromagnetic"}, "notes_on_the_results": {"notes": ["In HSE06 the crystal and the slab may have their open shells in different states, so its band edges are less sure."]}, "run_times": {"this_property": ["The learned potential PET-OMat, first guess at the structure, which DFT may not use (20 atoms): 7 s on 4 vCPUs (Intel Xeon).", "The learned potential PET-OMat, screening and relaxations of candidate slabs, 4 runs: from 81 s (at most 96 atoms, 1 face) to 8.9 min (at most 200 atoms, 4 faces) on 16 vCPUs (AMD EPYC), summing to 20 min.", "r²SCAN+U relaxation in a fixed cell, 10 runs (spin-polarised): from 26 s (20 atoms, 4×4×4 k-mesh, 5 steps) to 7.1 min (100 atoms, 15 k-points, cell with vacuum, 6 steps) on 16 vCPUs, summing to 17 min.", "r²SCAN+U single point (20 atoms, 4×4×4 k-mesh, spin-polarised): 39 s on 4 vCPUs (Intel Xeon).", "r²SCAN+U single point, 12 runs (spin-polarised): from 9 s (20 atoms, 72 k-points) to 2.5 min (100 atoms, 24 k-points, cell with vacuum) on 16 vCPUs (AMD EPYC), summing to 10 min.", "r²SCAN+U single point with band energies, 3 runs (spin-polarised, cell with vacuum): from 2.0 min (60 atoms, 16 k-points, bands at 29 k-points) to 6.7 min (100 atoms, 24 k-points, bands at 29 k-points) on 16 vCPUs (AMD EPYC), summing to 12 min.", "r²SCAN+U single point with band energies (20 atoms, 32 k-points, bands at 1 k-point, spin-polarised): 16 s on 4 vCPUs (Intel Xeon).", "HSE06 single point (20 atoms, 32 k-points, spin-polarised): 48 s on 16 vCPUs (AMD EPYC).", "HSE06 single point, 3 runs (spin-polarised, cell with vacuum): from 29 min (40 atoms, 6 k-points) to 80 min (60 atoms, 8 k-points) on 16 vCPUs (AMD EPYC), summing to 2.4 h.", "Together these used 55 vCPU-hours.", "These runs were for 3 cuts of its faces together."]}}